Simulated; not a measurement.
{"formula": "Sc4PtAg2In", "space_group": "R-3m", "property": "electric field gradients and quadrupole couplings", "method": {"name": "r²SCAN", "program": "dft", "known_error": "These runs use's own PAW data, which differ from the ground state's."}, "notes": ["The gradients are for atoms at rest. Vzz is the tensor's principal value of largest size. A coupling is the size of eQVzz/h, for the isotope's tabulated quadrupole moment Q (Stone, IAEA, INDC(NDS)-0833, 2021). A site's number counts its element's sites in the structure's order.", "Spin–orbit coupling is left out, which can move the gradients at and beside Pt and In. In our tests it moved some heavy elements' by next to nothing, and Bi's in Bi₂Se₃ by over half.", "We haven't compared a gradient at Pt with measurement, so the known error doesn't cover it."], "caution": "Some of these results are doubtful; see the notes after them.", "structure": {"cell": {"a": 4.838, "c": 23.56}, "sites": [["Sc", "6c", 0, 0, 0.1155], ["Sc", "6c", 0, 0, 0.3681], ["Pt", "3a", 0, 0, 0], ["Ag", "6c", 0, 0, 0.2416], ["In", "3b", 0, 0, 0.5]], "relaxed_in": "r²SCAN", "starting_structure": "a calculated one from the Alexandria database"}, "values": {"sites": {"Sc1": {"Vzz_1e21_V_per_m2": -1.01, "asymmetry": 0.0, "isotope": "45Sc", "quadrupole_coupling_size_MHz": 5.4, "highest_NQR_line_MHz": 1.16}, "Sc2": {"Vzz_1e21_V_per_m2": 1.0, "asymmetry": 0.0, "isotope": "45Sc", "quadrupole_coupling_size_MHz": 5.34, "highest_NQR_line_MHz": 1.14}, "Pt": {"Vzz_1e21_V_per_m2": 14.0, "asymmetry": 0.0, "Vzz_axis": "along c (towards a neighbouring Sc)"}, "Ag": {"Vzz_1e21_V_per_m2": 0.39, "asymmetry": 0.0}, "In": {"Vzz_1e21_V_per_m2": -4.45, "asymmetry": 0.0, "isotope": "115In", "quadrupole_coupling_size_MHz": 83.0, "highest_NQR_line_MHz": 13.8}}}, "ground_state": {"method": "r²SCAN", "program": "dft", "energy_above_hull_meV_per_atom": 8, "magnetic_order": "none"}, "notes_on_the_results": {"notes": ["By Löwdin's projections in the DFT code, Pt's d orbitals hold 9.00 electrons, and dxy + dx²−y² − (dxz + dyz)/2 − dz² is +0.03, with z along the axis of Vzz. These counts move charge from anions to cations, so they compare only between sites with like neighbours, and to about 0.03 electron. A positive imbalance makes Vzz more positive, but uneven p orbitals, which aren't counted, often outweigh it.", "The gradient at Pt is what is left of large parts that cancel.", "At Sc1, Sc2, Ag and In, a coarser mesh of k-points may change the gradient by up to a quarter, or by 0.04 × 10²¹ V/m² where it is small."]}, "run_times": {"this_property": ["r²SCAN single point with electric field gradients (8 atoms, 2,916 k-points): 90 s on 4 vCPUs (Intel Xeon).", "r²SCAN single point with electric field gradients on a coarser k-mesh as a check (8 atoms, 1,323 k-points): 55 s on 4 vCPUs (Intel Xeon).", "r²SCAN single point (8 atoms, 500 k-points): 18 s on 4 vCPUs (AMD EPYC).", "Together these used 11 vCPU-minutes."]}}